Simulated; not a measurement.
{"formula": "Rb6NiSi2O8", "space_group": "P-1", "property": "refractive index and optical absorption", "method": {"name": "r²SCAN+U by independent particles, moved to HSE06's gap, without excitons, local fields, phonons or spin–orbit coupling", "program": "dft"}, "notes": ["The onsets share the error of HSE06's gap. In our tests on eight compounds of Cr, Fe, Co or Ni without moments, HSE06's gap was always wider than the measured one, by 0.5 to 2.3 eV, about as much as it lay above plain r²SCAN's.", "The remaining notes are on the crystal's structure and ground state.", "In a compound of low-spin Fe, Co or Ni without moments, the gap in r²SCAN+U can be too wide as well as too narrow."], "caution": "Some of these results are doubtful; see the notes after them.", "values": {"refractive_index_at_long_wavelengths": 1.61, "electronic_permittivity": 2.61, "refractive_index_at_589_nm": 1.63, "refractive_index_at_589_nm_by_polarisation": {"at 37° from b": 1.61, "at 34° from a": 1.61, "at 46° from c": 1.67}, "birefringence_at_long_wavelengths": 0.056, "birefringence_at_589_nm": 0.064, "abbe_number": 47, "onset_of_direct_absorption_at_1_per_μm_eV": 5.34, "onset_above_band_gap_eV": 0.97, "onset_of_direct_absorption_at_10_per_μm_eV": 5.84, "direct_absorption_at_589_nm_per_μm": 0, "efficiency_of_an_ideal_solar_cell_0.5_μm_thick_by_direct_absorption_percent": 0.0}, "structure": {"cell": {"a": 6.456, "b": 6.888, "c": 7.704, "alpha": 85.24, "beta": 87.42, "gamma": 69.64}, "sites": [["Rb", "2i", 0.2008, 0.1983, 0.5222], ["Rb", "2i", 0.2739, 0.302, 0.0441], ["Rb", "2i", 0.3434, 0.667, 0.3349], ["Ni", "1a", 0, 0, 0], ["Si", "2i", 0.216, 0.7511, 0.7732], ["O", "2i", 0.0114, 0.0371, 0.2407], ["O", "2i", 0.1709, 0.5505, 0.71], ["O", "2i", 0.237, 0.7428, 0.9891], ["O", "2i", 0.4273, 0.7853, 0.6715]], "relaxed_in": "r²SCAN+U (U = 2.4 eV on Ni)", "starting_structure": "a guess, made by putting other elements into another crystal's structure, and relaxing or resizing it with learned potentials"}, "ground_state": {"method": "r²SCAN+U", "program": "dft", "energy_above_hull_meV_per_atom": 23, "magnetic_order": "none"}, "notes_on_the_results": {"notes": ["The shift to HSE06's gap, of 1.52 eV, is probably set by d or f levels. It would then be false for the other transitions, and this spectrum far from the real one.", "Every transition is moved up by 1.52 eV, which makes the least direct gap 4.37 eV, as in HSE06. That is also its band gap.", "The transition across r²SCAN+U's least direct gap, at Γ, is forbidden or nearly so: its Kane energy 2|p|²/m is under 0.01 eV. The first transition at that point whose mean Kane energy is 1 eV or more lies 1.51 eV higher.", "Direct absorption that is under 1 per μm, but can still matter in a thick piece, begins at the least direct gap of 4.37 eV.", "Some polarisation reaches 1 per μm at 4.87 eV, but from 4.97 to 5.31 eV none does, and only at 5.87 eV do they all. The first polarisation lies at 15° from b and the last at 46° from a, 79° apart. In between, the strongest absorption falls back to 0.06 per μm, at 5.10 eV.", "Up to 11 eV, the mean ε₂, smoothed by 0.1 eV, has peaks of 2.6 at 6.0 eV, 1.4 at 7.2 eV, 1.8 at 8.5 eV and 2.0 at 10.0 eV.", "A weaker band lies below the main absorption, and the onset at 1 per μm may be either's.", "If this gap lies between the filled and the empty d levels of Ni, HSE06 may overstate it, since in pyrite it sets such levels over 1 eV farther apart than GW does (Zhang and Jiang, 2021, Front. Chem. 9, 747972). The onsets would then be too high, and the index too low."], "on_the_method": {"known_error": "In our test on pyrite, in which so large a shift was set by d levels, this method put the edge of absorption over 1 eV too high."}}, "run_times": {"this_property": ["HSE06 single point with band energies (17 atoms, 36 k-points, bands at 7 k-points): 31 s on 16 vCPUs (Intel Xeon).", "r²SCAN+U single point with independent-particle optics (17 atoms, 140 k-points, 132 bands, k·p interpolation between the k-points): 51 s on 16 vCPUs (Intel Xeon).", "r²SCAN+U single point with independent-particle optics (17 atoms, 140 k-points, 1 k-point for the optics, 36 empty bands): 37 s on 16 vCPUs (Intel Xeon).", "Together these used 32 vCPU-minutes."]}}